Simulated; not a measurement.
{"formula": "LiCaNpO5", "space_group": "C2/c", "property": "effective masses", "method": {"name": "r²SCAN without spin–orbit coupling or phonons, as the bare bands' conductivity masses, averaged over each edge's carriers at 300 K", "program": "The DFT code and BoltzTraP2 26.3.1"}, "notes": ["A carrier's mass is the harmonic mean over directions.", "The distance to the next band is the least at one k-point, among the states within 0.1 eV of the edge.", "Values are capped at 50 mₑ. A heavier mass is only rough, and the interpolation's noise can make it far too light.", "In reality an actinide's 5f bands are much changed by spin–orbit coupling and by correlation, which are left out, so the figures for any edge that is made of them are only a rough guide.", "Coordinates of k are in the reciprocal axes of the conventional cell.", "The remaining notes are on the crystal's structure and ground state.", "Where empty 5f levels set the gap, that in r²SCAN can be far narrower than a hybrid functional's, and we haven't tested it against measurement.", "With spin–orbit coupling a gap in r²SCAN is usually too narrow, so it needn't be nearer the real one than the gap without."], "caution": "Some of these results are doubtful; see the notes after them.", "structure": {"cell": {"a": 6.7, "b": 9.272, "c": 7.911, "beta": 115.34}, "sites": [["Li", "4e", 0, 0.0603, 0.25], ["Ca", "4e", 0, 0.4134, 0.25], ["Np", "4c", 0.25, 0.25, 0], ["O", "4e", 0, 0.659, 0.25], ["O", "8f", 0.0263, 0.2025, 0.0816], ["O", "8f", 0.2504, 0.4409, 0.1074]], "relaxed_in": "r²SCAN", "starting_structure": "a calculated one from the Alexandria database"}, "values": {"electron_mass_mₑ": "over 50", "electron_masses_by_direction_mₑ": {"along [101]": "over 50", "along b": "over 50", "at 11° from [10−1]": "over 50"}, "electron_density_of_states_mass_mₑ": "over 50", "conduction_bottom_at": "zone-boundary point k = (0, 1, 0)", "distance_to_the_next_conduction_band_eV": 0.0, "hole_mass_mₑ": 2.5, "hole_masses_by_direction_mₑ": {"along b": 2.0, "at 18° from a": 2.2, "at 18° from the normal to the ab plane": 4.5}, "hole_density_of_states_mass_mₑ": 2.6, "effective_density_of_valence_states_at_300_K_per_cm3": 1e+20, "valence_top_at": "zone-boundary point k = (0, 1, 0)", "distance_to_the_next_valence_band_eV": 0.2}, "ground_state": {"method": "r²SCAN", "program": "dft", "energy_above_hull_meV_per_atom": 59, "magnetic_order": "none"}, "notes_on_the_results": {"notes": ["Electrons, whose edge lies at the zone-boundary point k = (0, 1, 0): 94 mₑ along [101], 6800 along b and 7300 at 11° from [10−1], with a harmonic mean of 270. Their density-of-states mass, with all bands and valleys, is 54 mₑ. At the edge's own wavevector, the next band lies 0.02 eV higher. Among the states within 0.1 eV of the edge, that vertical distance falls to zero.", "With spin–orbit coupling the conduction bottom is at Γ, so the electrons' masses may differ from these.", "The gap of these bands, 1.16 eV, is well under HSE06's with spin–orbit coupling, 2.64, so their edges may be other states than the real ones, or have other shapes."], "on_the_method": {"known_error": "We have no test on bands as narrow as its electrons', whose masses depend strongly on the functional, and whose real carriers often hop as small polarons."}}, "run_times": {"this_property": ["r²SCAN single point with band energies, 4 runs (16 atoms, 45 k-points): from 12 s (bands at 88 k-points) to 27 s (bands at 320 k-points) on 16 vCPUs (Intel Xeon), summing to 71 s.", "r²SCAN single point with band energies (16 atoms, 45 k-points, bands at 33 k-points): 24 s on 4 vCPUs (Intel Xeon).", "BoltzTraP2, band interpolation and Boltzmann transport (16 atoms, 5 bands, 279 irreducible k-points): 5 s on 4 vCPUs (AMD EPYC).", "Together these used 21 vCPU-minutes."]}}